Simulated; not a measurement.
{"formula": "CrSnF5", "space_group": "Immm", "property": "altermagnetism and spin splitting", "method": {"name": "r²SCAN+U (U = 1 eV on Cr)", "program": "dft", "known_error": "Its classing of a given order agreed with a second analysis for all 137 antiferromagnets in our tests, so it is as sure as the calculated order and structure."}, "notes": ["The values leave out spin–orbit coupling.", "The remaining notes are on the crystal's structure and ground state.", "In our tests on five chlorides and bromides, the gap in r²SCAN with a U was up to 1.5 eV too narrow. We have tested no fluoride, whose gap may be several eV too narrow.", "r²SCAN+U can choose the wrong magnetic order, or give one to a crystal that really has none."], "values": {"is_altermagnet": false, "largest_spin_moment_within_a_sphere_μB": 2.4}, "structure": {"cell": {"a": 3.887, "b": 6.832, "c": 8.357}, "sites": [["Cr", "2a", 0, 0, 0], ["Sn", "2c", 0.5, 0.5, 0], ["F", "2b", 0, 0.5, 0.5], ["F", "4g", 0, 0.2818, 0], ["F", "4i", 0, 0, 0.2263]], "relaxed_in": "r²SCAN+U (U = 1 eV on Cr)", "starting_structure": "a calculated one from the Alexandria database"}, "ground_state": {"method": "r²SCAN+U", "program": "dft", "energy_above_hull_meV_per_atom": 75, "magnetic_order": "antiferromagnetic"}, "notes_on_the_results": {"notes": ["In the calculated order, spins are opposed in all of the Cr–Cr pairs at 3.89 Å. The real crystal's pattern can be another.", "It isn't an altermagnet, since a translation takes one spin's atoms to the other's, which makes the two spins' bands the same at every k-point. None of the orders that were searched is one."]}}